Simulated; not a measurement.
{"formula": "RhPS4", "space_group": "P-1", "property": "spin–orbit splittings at the band edges", "method": {"name": "r²SCAN with spin–orbit coupling", "program": "dft", "known_error": "In our tests on 11 semiconductors with no atom heavier than tellurium, r²SCAN's split-off energies were typically 5% under the measured ones (in Carrier and Wei, arXiv:cond-mat/0403409), while its gaps are usually too narrow, and its spin splittings have had only one test against measurement (Sakano et al., arXiv:1205.3005)."}, "notes": ["The bands, and so the gap, were made self-consistent with spin–orbit coupling, with no atom moved.", "The crystal has an inversion, which with time reversal keeps every level twofold, so no band's spins are split.", "Coordinates of k are in the reciprocal axes of the conventional cell.", "The remaining notes are on the crystal's structure and ground state.", "The gap in r²SCAN+rVV10 is typically 20 to 30% too narrow, by our tests."], "values": {"r²SCAN_gap_without_the_coupling_eV": 1.36, "r²SCAN_gap_with_the_coupling_eV": 1.36, "valence_top_at": "near k = (0.44, 0.15, −0.32)", "conduction_bottom_at": "near k = (0.39, 0.39, −0.35)", "valence_spin_splitting_meV": 0, "valence_spin_splitting_coefficient_α_eV_Å": 0, "conduction_spin_splitting_meV": 0, "conduction_spin_splitting_coefficient_α_eV_Å": 0}, "structure": {"cell": {"a": 5.853, "b": 6.547, "c": 6.853, "alpha": 94.74, "beta": 100.21, "gamma": 89.03}, "sites": [["Rh", "2i", 0.2281, 0.3879, 0.3859], ["P", "2i", 0.2944, 0.7308, 0.7339], ["S", "2i", 0.0581, 0.7283, 0.912], ["S", "2i", 0.0698, 0.7214, 0.457], ["S", "2i", 0.4329, 0.0853, 0.2534], ["S", "2i", 0.4613, 0.4455, 0.711]], "relaxed_in": "r²SCAN+rVV10", "starting_structure": "a calculated one from the Open Quantum Materials Database"}, "ground_state": {"method": "r²SCAN+rVV10", "program": "dft", "energy_above_hull_meV_per_atom": 81, "magnetic_order": "none"}, "notes_on_the_results": {"notes": ["Without the coupling, neither edge is a threefold level that lies clear of the other bands, so no split-off energy is given.", "The remaining notes are on the crystal's structure and ground state.", "The crystal lies 81 meV per atom above another structure of this formula, one from our own calculations in space group C2/m."]}, "run_times": {"this_property": ["r²SCAN single point (12 atoms, 36 k-points): 8 s on 4 vCPUs (AMD EPYC).", "r²SCAN single point (12 atoms, 160 k-points): 8 s on 16 vCPUs (AMD EPYC).", "r²SCAN single point with band energies, 3 runs (12 atoms, 36 k-points): from 7 s (bands at 60 k-points) to 10 s (bands at 155 k-points) on 16 vCPUs (AMD EPYC), summing to 25 s.", "r²SCAN+SOC single point with band energies (12 atoms, 36 k-points, with a search for the band edges over many further k-points): 11 s on 16 vCPUs (AMD EPYC).", "Together these used 12 vCPU-minutes."]}}